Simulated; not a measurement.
{"fragment": "Co(CH2CHCH2)(CO)", "formula": "CoC4H5O", "face": "Co(0001)", "about": "Part of a network of reactions for the thermal atomic layer deposition of Co on itself. The slab was cut from the crystal at rev-vdW-DF2's lattice (a = 2.478, c = 4.003 Å), and is 6.0 Å thick, with its lowest 50% of atoms held. It's a magnet in rev-vdW-DF2, with up to 1.7 μB on an atom, and the learned potentials that proposed its structures take no spin. In rev-vdW-DF2's tests of this slab with Cl, CO and an adatom, a finer k-mesh than the energies' moved an energy of adsorption by up to 0.02 eV (1.2%), a wider cell (where the site was the same) by 0.01 eV (0.7%), and more held layers by 0.02 eV (0.9%), where the percentages are of those energies' mean size. r²SCAN+rVV10 makes the clean slab a stronger magnet than rev-vdW-DF2 does (1.80 μB an atom against 1.67), and can stand apart on it: counted from CH₄ and H₂, it puts a C atom 0.67 eV higher, against at most 0.13 on the pure metals without spin.", "method": "Plane-wave PAW DFT. rev-vdW-DF2 made the structures and vibrations, from starts that learned potentials proposed, and r²SCAN+rVV10, optB88-vdW and RPBE are single points on those structures. optB88-vdW is close kin to rev-vdW-DF2, so their agreement shows little, and RPBE has no dispersion, so it binds large fragments too weakly. A star marks what is adsorbed. Each fragment is alone in its cell on a clean face, where a film that grows is crowded and rough. Energies are electronic, with no zero-point energy unless they say so. The slab is Co64, with its lowest 32 atoms held, in a cell of 0.85 nm² by 22.5 Å, with a dipole correction. Its k-mesh is 2×2 shifted for structures and 3×3 shifted for energies, which are extrapolated from a Gaussian smearing of 0.2 eV. Each energy had a search for lower electronic states. rev-vdW-DF2's also tested for a magnet, and the other methods have spin only where it found one. Free molecules and solids were relaxed in rev-vdW-DF2 too, in cells and meshes of their own, and each method has one cutoff for them and the slab. Atoms count as bonded within 1.22 times the sum of their covalent radii plus 0.1 Å, and hollows of different stacking aren't told apart. Wavenumbers are with the slab held still, so by the reduced mass the stretch of a bond to one of its atoms is too low, by up to about half where that atom is much the lighter.", "search": "The learned potential PET-MAD relaxed 112 starts, which were made by docking it at random sites. It then tried 96 changes to the lowest. Another learned potential relaxed 144 more starts. DFT relaxed 5 of the proposed structures.", "known_errors": ["Against 9 binding energies of H, O and small molecules on Ru, Rh and Ir, derived from measurements, the mean absolute error was 0.33 eV (29% of the mean size) in rev-vdW-DF2, 0.49 (43%) in r²SCAN+rVV10, 0.33 (29%) in optB88-vdW and 0.29 (25%) in RPBE. In rev-vdW-DF2, all of them were too strong. RPBE's error is mostly that of NH₃ and two alkanes, which it binds too weakly or not at all. In rev-vdW-DF2, 7 differences between them of over 0.2 eV (0.61 on average) were 25% off, and 100% had the right sign. So rev-vdW-DF2 missed our pass mark (0.2 eV and 25%, with differences under 50% off and 85% right in sign). Trends between faces are barely tested. No measured case had a halogen, a precursor or a large ligand, or was on Mo or a compound.", "In all 26 whole reactions that were checked against tabulated enthalpies (of metal halides, carbonyls and RuO₄), all four methods put the way from the gaseous precursor to the film too far uphill, by a mean 1.6 to 1.9 eV a molecule (47% to 57% of the mean size). Their spread doesn't show this error, and how it's shared among the steps is unknown.", "A random 75 early fragments were searched again, about three times as hard and from another seed. In rev-vdW-DF2 that found a state over 0.1 eV lower (3% of a mean formation energy) in 6 of them, by at most 0.8 eV. The larger ones among them had had about 50 to 65 starts on PET-MAD, where later ones have 112."], "first_starts_that_became_something_else_on_PET-MAD": {"Co(CO)* + CH2CHCH2*": 2, "CoH2(CHCHCH)(CO)*": 2, "CoH(CH2CHCH)(CO)*": 1, "Co(CH2CCH2)(CO)* + H*": 1, "others": 3}, "formation_energy_eV": {"reaction": "Co(solid) + 4 CH4(g) + H2O(g) → Co(CH2CHCH2)(CO)* + 6.5 H2(g)", "rev-vdW-DF2": 3.96, "r²SCAN+rVV10": 4.4, "optB88-vdW": 3.96, "RPBE": 5.75, "range": "1.79 eV, 40% of their mean size (0.44 eV without RPBE)", "signs": "agree"}, "in_rev-vdW-DF2": {"bonded": "Co to 4 Co; C to 1 Co; C to 3 Co (×2)", "bonds_to_the_slab_Å": {"Co1–Co(s)": [2.23, 2.29, 2.63, 2.66], "C5–Co(s)": [2.31], "C7–Co(s)": [2.15, 2.15, 2.2], "C10–Co(s)": [1.91, 2.1, 2.14]}, "own_bonds_Å": {"Co1–C2": 1.96, "C2–C5": 1.42, "C5–C7": 1.47, "Co1–C10": 1.93, "C10–O11": 1.22}, "bader_charge_e": -0.74, "bader_charges_e": {"Co1": 0.37, "C2": -0.2, "C5": -0.11, "C7": -0.33, "C10": 0.39, "O11": -1.06}, "work_function_eV": {"clean": 5.21, "with_it": 4.58}, "d_band_centre_of_the_bonded_atoms_when_clean_eV": -1.39, "moment_of_the_cell_μB": {"clean": 106.89, "with_it": 106.54}, "largest_move_of_a_slab_atom_Å": 0.21, "wavenumbers_cm-1": "62 82 83 137 153 158 202 216 253 258 339 349 392 471 496 621 667 805 872 916 998 1059 1158 1191 1261 1356 1424 1563 2619 2672 2981 3041 3070", "poses_and_their_eV_above_it_on_the_structures_mesh": [["Co to 4 Co; C to 1 Co; C to 3 Co (×2)", 0.0], ["Co to 4 Co; C to 1 Co; C to 3 Co (×2)", 0.04], ["Co to 3 Co; C to 1 Co (×2); C to 3 Co", 0.04]], "structure_Å": "Co1 0.00 0.00 1.78; C2 1.28 -0.01 3.27; H3 1.60 1.03 3.39; H4 0.71 -0.44 4.11; C5 2.08 -0.89 2.49; H6 2.02 -1.96 2.70; C7 3.22 -0.43 1.70; H8 3.45 0.65 1.93; H9 4.15 -1.02 1.94; C10 -1.88 -0.36 1.50; O11 -2.50 -0.74 2.48; Co(s) -1.81 0.97 0.13; Co(s) -0.66 -1.27 -0.01; Co(s) 0.66 1.09 -0.05; Co(s) 1.84 -1.12 0.20; Co(s) 3.14 1.00 0.02; Co(s) 4.33 -1.19 0.02; Co(s) -3.11 -1.19 0.02"}, "run_times": ["a search for a fragment's poses with the learned potential PET-MAD (75 atoms): 1,040 s on 16 vCPUs (Intel Xeon).", "relaxations with a learned potential, and not DFT (75 atoms): 26 s on one shared H100.", "rev-vdW-DF2 relaxation of a slab, 6 runs (64 to 75 atoms): 82 to 472 s each on 16 vCPUs (AMD EPYC, Intel Xeon).", "rev-vdW-DF2 single point on a slab, with a search for lower electronic states, 3 runs (64 to 75 atoms): 138 to 294 s each on 16 vCPUs (Intel Xeon).", "r²SCAN+rVV10 single point on a slab, with a search for lower electronic states, 2 runs (64 to 75 atoms): 241 to 996 s each on 16 vCPUs (AMD EPYC, Intel Xeon).", "optB88-vdW single point on a slab, with a search for lower electronic states, 2 runs (64 to 75 atoms): 207 to 277 s each on 16 vCPUs (AMD EPYC, Intel Xeon).", "RPBE single point on a slab, with a search for lower electronic states, 2 runs (64 to 75 atoms): 119 to 124 s each on 16 vCPUs (AMD EPYC).", "rev-vdW-DF2 force constants of an adsorbate by finite differences in the DFT code, 2 runs (75 atoms): 558 to 811 s each on 16 vCPUs (AMD EPYC, Intel Xeon)."]}